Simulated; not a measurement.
{"material": "amorphous Si₄₀Ge₂₈W₂₄Ti₈ oxide", "nominal_atomic_percent": {"Ge": 8.64, "O": 69.14, "Si": 12.35, "Ti": 2.47, "W": 7.41}, "how_its_cells_were_made": "The learned potential PET-MAD-S 1.6 cooled 6 melts of about 101 atoms (starting temperature 3700 to 4200 K) at 81 to 92 K/ps, with its pressure corrected to DFT's, to 45% of their starting temperature, and then to 300 K in a few ps. VASP, in r²SCAN+rVV10 without spin, then relaxed each glass's atoms and volume at 0 K. Springs kept the hot anions from pairing. So fast a quench leaves more disorder than a real glass has, and the composition may really crystallise or unmix.", "cell": "Number 6 of 6. One cell's values scatter about the glass's.", "atoms_in_the_cell": {"Ge": 8, "O": 70, "Si": 13, "Ti": 2, "W": 8}, "structure": {"method": "A learned potential's quench, last relaxed in r²SCAN+rVV10 by our DFT code.", "cubic_cell_side_angstrom": 11.716, "positions_angstrom": {"Ge": [[1.58, 2.91, 10.97], [3.22, 2.16, 8.67], [0.72, 1.03, 3.65], [8.45, 8.55, 0.99], [2.69, 5.56, 2.42], [6.67, 5.58, 9.97], [4.57, 4.69, 7.86], [1.26, 9.92, 10.43]], "O": [[7.15, 1.78, 5.97], [2.04, 3.9, 2.73], [2.51, 10.12, 5.63], [2.72, 2.15, 7.02], [11.19, 4.63, 5.41], [8.64, 3.16, 3.2], [1.65, 2.06, 9.48], [7.88, 5.76, 3.55], [6.63, 4.14, 1.89], [6.44, 3.8, 4.5], [9.0, 2.43, 0.63], [2.26, 6.34, 9.28], [5.34, 3.46, 6.88], [10.1, 4.59, 7.82], [9.68, 8.87, 7.87], [7.92, 4.54, 9.35], [4.78, 7.84, 10.35], [0.01, 9.53, 6.38], [3.72, 8.51, 2.86], [4.04, 4.41, 1.48], [10.49, 7.4, 4.42], [8.26, 0.5, 3.39], [5.59, 6.58, 1.67], [0.94, 0.2, 6.74], [0.21, 9.89, 9.03], [5.02, 9.44, 6.22], [7.84, 4.26, 6.68], [11.68, 2.57, 7.01], [9.92, 2.71, 9.71], [10.96, 1.81, 3.2], [0.52, 11.12, 4.24], [3.38, 5.54, 6.94], [1.27, 6.43, 3.14], [1.42, 2.03, 4.88], [9.56, 9.47, 0.0], [7.29, 7.12, 10.47], [1.15, 6.6, 5.68], [0.94, 4.87, 7.62], [7.6, 8.36, 6.15], [5.33, 10.4, 10.04], [6.89, 9.11, 0.33], [2.65, 10.98, 10.4], [10.56, 5.44, 2.87], [11.62, 6.67, 11.11], [2.53, 6.47, 0.91], [5.75, 4.88, 11.26], [3.9, 5.94, 3.62], [3.01, 2.28, 0.14], [8.41, 6.6, 7.85], [3.87, 3.71, 9.13], [6.9, 10.59, 5.3], [2.86, 8.1, 7.21], [1.92, 1.23, 2.39], [10.03, 0.08, 10.5], [3.52, 10.43, 8.05], [8.86, 8.66, 2.69], [1.53, 4.58, 11.13], [5.4, 7.27, 5.12], [10.07, 0.17, 1.27], [4.31, 0.93, 9.2], [4.57, 2.01, 2.65], [6.28, 8.84, 3.66], [8.78, 6.8, 1.02], [9.4, 11.69, 5.95], [7.15, 8.88, 8.67], [5.64, 5.84, 8.57], [1.93, 8.39, 10.87], [0.28, 7.49, 8.0], [0.28, 10.52, 0.03], [0.14, 2.22, 0.02]], "Si": [[3.52, 9.5, 6.74], [6.24, 8.76, 5.34], [1.25, 1.75, 6.46], [3.97, 11.08, 9.45], [8.23, 8.19, 7.62], [10.4, 10.82, 0.11], [6.69, 3.36, 6.02], [0.98, 10.64, 5.74], [11.38, 4.15, 6.97], [7.43, 4.22, 3.29], [5.53, 5.03, 1.13], [8.56, 5.0, 7.92], [11.3, 8.95, 7.84]], "Ti": [[9.19, 6.77, 2.82], [9.36, 1.66, 2.42]], "W": [[1.84, 6.54, 7.38], [10.16, 1.83, 11.12], [7.92, 0.28, 5.17], [1.6, 6.54, 11.0], [11.6, 6.05, 4.26], [3.13, 2.57, 1.95], [6.23, 8.73, 10.32], [5.0, 7.47, 3.26]]}}, "density": {"method": "The volume that VASP's r²SCAN+rVV10 gave after the learned potential's quench.", "known_error": "It was 4% from the measured density (root mean square) in 45 oxide glasses and dense films.", "g_per_cm3": 3.75}, "thermal_conductivity": {"method": "Calculated by the harmonic theory of Allen and Feldman, in r²SCAN+rVV10 without spin, by our plane-wave PAW DFT code. That relaxed the cell's atoms again at its volume, to 0.003 eV/Å, and found its force constants by perturbation theory, at 500 eV and Γ. They were interpolated to 4×4×4 wavevectors, with the long-ranged forces of the Born charges. A mode's diffusivity sums its couplings to the others by the heat flux, and we gave that sum's delta function a Gaussian's standard deviation of 1.3 meV, which is four spacings of the lower half of the modes. The modes have Bose–Einstein statistics, and the structure is frozen at every temperature. Anharmonicity, the long free paths of sound waves, any electrons' heat and a film's interfaces are left out.", "known_error": "It usually reads low, and it failed its check on films. For about 55 bulk oxide glasses at room temperature, it gave a median 0.8 of the measured value, and 0.65 to 1.1 for eight in ten. About a quarter of those were measured as diffusivities, which we multiplied by our own heat capacities. For 19 oxide and nitride films the median was 0.8 too, but that range was 0.5 to 1.6, and it predicted the changes between one laboratory's films no better than assuming none. In–Zn and In–Ga–Zn oxides read 0.45 to 0.75, and no oxide of Hf or Zr could be checked. Other temperatures are nearly unchecked, and the cold values can be much lower still, as Si₃N₄'s was at 100 K.", "at_300_k_w_per_m_k": 0.58, "along_x_y_and_z_at_300_k_w_per_m_k": [0.591, 0.631, 0.519], "by_temperature_w_per_m_k": {"100 K": 0.339, "150 K": 0.437, "200 K": 0.501, "250 K": 0.546, "300 K": 0.58, "400 K": 0.627, "500 K": 0.656, "600 K": 0.675}}, "dielectric_response": {"method": "Perturbation theory in r²SCAN+rVV10 by our DFT code, on a shifted 2×2×2 mesh, with the ions' part from the harmonic modes at Γ. One soft mode can dominate that part in a cell.", "known_error": "These weren't themselves checked against measurements. In 356 oxide cells both constants were a median 2% above those of a method in VASP, whose static constant erred by about 25% against measured oxides. That one was 1.6 to 1.8 times too high for five of nine films with much La or Zr, and only 0.4 to 0.6 of the four highest measured constants, those of Nb₂O₅, SrTa₂O₆, LaLuO₃ and a bismuth borate.", "electronic_dielectric_constant": 2.73, "static_dielectric_constant": 7.29, "mean_born_charges_e": {"Ge": 3.52, "O": -1.75, "Si": 3.59, "Ti": 4.13, "W": 4.92}}, "run_times": ["r²SCAN+rVV10 relaxation, perturbation theory with a field and Allen–Feldman sums in our DFT code (101 atoms): 574 s on 16 vCPUs (AMD EPYC)."]}